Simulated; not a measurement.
{"subject": "A step of wet etching: the Si–O bond of Si(OH)₃–OSi(OH)₃, attacked in water by acetic acid, with 3 further water molecules", "context": "The cluster is a free molecule that stands for one site of SiO₂, with no lattice to hold it. The etchant is met in etchants and developers with acetic acid. Clusters and etchants are crossed systematically, so this needn't be a workable etch, and one step's rate isn't a film's etch rate.", "cluster_smiles": "O[Si](O)(O)[O:2][Si:1](O)(O)O", "etchant_smiles": "[OH:3]C(C)=O", "numbered_atoms": "1 is the centre, 2 leaves it, and 3 or an atom like it attacks. Protons on N, O, S and halogens are free to move, so the names are of the starting forms.", "total_charge": 0, "method": {"search": "A learned potential (OrbMol-v2), with a correction for the solvent that we fitted to DFT, searched at random for the complexes, intermediates and saddles, with protons passing directly or by way of the other molecules. It kept only paths on which the named etchant breaks the named bond, though a water may bind the centre too, and which leave the cluster's other bonds whole. So an attack by another of the molecules, on another bond or on a capping group may be faster. Most of that search ran on a quicker network that we taught to copy the potential, which then refined the lowest. All structures are closed shells, so no path by way of radicals, or of the solid's own electrons and holes, was searched.", "structures_and_vibrations": "B3LYP-D4 in PySCF, in a C-PCM continuum of water with SMD's radii (but at least 2 Å for metals), then converged the lowest candidates, followed each saddle downhill to both its ends by relaxations in short steps, and gave the vibrations, by differences of its forces. Its basis is def2-SVP on H to F, and def2-TZVP on heavier atoms without the main groups' f functions, with diffuse functions on N, chalcogens and halogens. Every structure, vibration and energy here is from DFT or beyond. ", "energies": "Final energies are single points by PySCF, in the def2-TZVPD basis with density fitting, in SMD's continuum of water at 25 °C, with SMD18's radii for Br and I and at least 2 Å for each metal. Elements past Kr have def2's scalar-relativistic core potentials, and there is no other relativity, no spin–orbit coupling and no counterpoise correction. The second continuum is C-PCM, with 1.2 times the van der Waals radii (1.32 Å for H, and at least 2.4 Å for metals) and no surface tensions. The values in a vacuum are on the same structures. There most ions with two or more negative charges don't bind their last electrons, which only the basis holds in. CCSD(T) is a composite estimate of its basis limit in a vacuum, with ωB97M-V's solvation energy added: Hartree–Fock in quadruple zeta, MP2's correlation extrapolated from triple and quadruple zeta (both by PySCF), and Psi4's DLPNO-CCSD(T) less its local MP2 in triple zeta, with its normal cut-offs, but for a tight one on pairs and looser ones on triples. The bases are jun-cc-pV(n+d)Z for H, B to F and Al to Cl, cc-pwCVnZ for the d block, and aug-cc-pwCVnZ less its highest diffuse shell for the heavier p block, with core potentials from Cu on. The d block's outer cores and the heavier p block's d shells are correlated, and other cores are frozen. On 14 small reactions of ours, the local approximation was 0.014 eV (0.6% of their mean size) from canonical CCSD(T) on average, and at most 0.04 eV (3%), and bound every complex a little too weakly.", "charges_and_bond_orders": "Charges, Wiberg's bond orders (both in intrinsic atomic orbitals) and frontier levels are ωB97M-V's in SMD. Atoms are numbered by their lines in that point's own structure, and angles are in degrees.", "free_energies": "A free energy adds to each method's energy the zero-point and thermal terms of a rigid rotor and harmonic oscillator, with Grimme's free-rotor entropy for soft modes, at 1 mol/L. Each state is the lowest arrangement that was found for it, with no symmetry number or entropy of conformers, so values are for one bond. Changes of conformer and of hydrogen bonds, the moves of protons away from an intermediate's centre or within the reactants' and products' complexes, and a metal's uptake of water are all taken to be fast.", "barriers_and_rates": "The barrier is the largest rise in free energy along the path, from the separate reactants, their complex, or any intermediate that is reached before that rise's top. B3LYP-D4, with estimated thermal terms, judges which minima off the path are so reached. But where such a minimum seemed deep enough to raise the barrier, and its way in lay within about 30 kJ/mol of that top, ωB97M-V at 25 °C settles it for all methods. Every method's barrier is along the path that is lowest by ωB97M-V, which needn't be its own lowest. Rates are Eyring's, with no tunnelling or recrossing. The continuum is that of pure water at 25 °C at every temperature, which is a rough stand-in for a hot or concentrated bath, and its own entropy is counted in the energy. Bringing molecules together costs a gas's entropy here, so a barrier from the separate reactants probably grows too fast with temperature, by roughly 15 kJ/mol in 100 K, and these rates give no reliable activation energy."}, "known_errors": "These calculations missed their check against measurements, in every method. On 31 measured rates of molecules in water, ωB97M-V's barriers are 13 kJ/mol (17%) off on average, which is over a hundredfold in rate. It orders 49 of 53 clearly different pairs of molecules' rates rightly, but its differences are about as far off as the measured ones are large. Against 19 etch rates of Si, Ge and their compounds, each taken as one site's barrier, it's 27 kJ/mol (30%) off, and orders only 16 of 21 clear pairs rightly, so it doesn't predict selectivities. Its 22 activation energies are 30 kJ/mol (51%) too low on average. No molecule tested an oxidation, fluoride's attack on Si, or any bond of Si or Ge but Si–O, and nothing tested HfO₂, ZrO₂, a low-k film or any III–V compound but AlN. For Si–O bonds, ωB97M-V's barriers are 13 kJ/mol (19%) too high on average for four methylsiloxanes with H₃O⁺ and OH⁻, but 30 (30%) too low against six etch rates of silica. In our own tests, three new searches in place of the one, with an earlier and less thorough way of following them up, moved 102 barriers by 4 kJ/mol (6%) on average, 13 of them by over 10, and by at most 26. Converging and vibrating the structures again in a triple-zeta basis on every atom moved 21 smaller cases' barriers by 1.2 kJ/mol (1.4%) on average, and by at most 4. The forces leave out the grid's response. Adding it, on a finer grid, moved 34 structures' free energies by 0.3 kJ/mol on average (0.4% of a typical barrier), and by at most 3.", "separate_reactants": {"about": "The zero of every level is the cluster alone at 1 mol/L, and the etchant together with its waters at 1 mol/L, each in the continuum.", "cluster": {"centre": "Si6", "centre's_charge": 1.98, "centre's_neighbours": [{"atoms": "Si6–O5", "group": "O(Si), which leaves", "length_ang": 1.624, "bond_order": 0.7, "charge": -1.03, "hydrogen_bonds_accepted": 0}, {"atoms": "Si6–O7", "group": "OH", "length_ang": 1.631, "bond_order": 0.75, "charge": -0.92, "hydrogen_bonds_accepted": 0, "angle_from_the_leaving_atom": 113}, {"atoms": "Si6–O8", "group": "OH", "length_ang": 1.633, "bond_order": 0.75, "charge": -0.92, "hydrogen_bonds_accepted": 0, "angle_from_the_leaving_atom": 106}, {"atoms": "Si6–O9", "group": "OH", "length_ang": 1.634, "bond_order": 0.76, "charge": -0.92, "hydrogen_bonds_accepted": 0, "angle_from_the_leaving_atom": 110}], "highest_filled_eV": -11.518, "lowest_empty_eV": 0.468}, "etchant_with_its_waters": {"molecules": "C₂H₄O₂ + 3 H₂O", "highest_filled_eV": -10.681}}, "mechanism": "associative: the centre takes a new group, and the bond breaks afterwards", "lowest_path_found": [{"point": "the reactants' complex", "molecules": "Si₂H₆O₇ + C₂H₄O₂ + 3 H₂O", "free_energy_at_25_C_kJ_per_mol": {"ωB97M-V": 7.9, "PBE0-D3(BJ)": -0.5, "r²SCAN-D4": -0.3, "LC-ωPBE-D3(BJ)": 9.1, "ωB97M-V in C-PCM": 3.7}, "energy_without_thermal_terms_by_ωB97M-V_kJ_per_mol": -63.3, "centre": "Si6", "centre's_charge": 1.95, "centre's_neighbours": [{"atoms": "Si6–O5", "group": "O(Si), which leaves", "length_ang": 1.633, "bond_order": 0.69, "charge": -1.02, "hydrogen_bonds_accepted": 0}, {"atoms": "Si6–O7", "group": "OH", "length_ang": 1.626, "bond_order": 0.78, "charge": -0.94, "hydrogen_bonds_accepted": 0, "angle_from_the_leaving_atom": 109}, {"atoms": "Si6–O8", "group": "OH", "length_ang": 1.646, "bond_order": 0.71, "charge": -0.9, "hydrogen_bonds_accepted": 1, "angle_from_the_leaving_atom": 109}, {"atoms": "Si6–O9", "group": "OH", "length_ang": 1.621, "bond_order": 0.79, "charge": -0.94, "hydrogen_bonds_accepted": 0, "angle_from_the_leaving_atom": 112}]}, {"point": "saddle 1", "what": "Between the two ends of its descents, Si6–O13 forms.", "unstable_mode_per_cm": "92i", "that_mode_mostly_changes": ["Si6–O13"], "free_energy_at_25_C_kJ_per_mol": {"ωB97M-V": 63.8, "PBE0-D3(BJ)": 59.0, "r²SCAN-D4": 51.6, "LC-ωPBE-D3(BJ)": 64.7, "ωB97M-V in C-PCM": 69.4}, "energy_without_thermal_terms_by_ωB97M-V_kJ_per_mol": -17.1, "centre": "Si6", "centre's_charge": 1.88, "centre's_neighbours": [{"atoms": "Si6–O5", "group": "O(Si), which leaves", "length_ang": 1.653, "bond_order": 0.66, "charge": -1.02, "hydrogen_bonds_accepted": 0}, {"atoms": "Si6–O7", "group": "OH", "length_ang": 1.652, "bond_order": 0.74, "charge": -0.92, "hydrogen_bonds_accepted": 1, "angle_from_the_leaving_atom": 118}, {"atoms": "Si6–O8", "group": "OH", "length_ang": 1.651, "bond_order": 0.75, "charge": -0.91, "hydrogen_bonds_accepted": 0, "angle_from_the_leaving_atom": 119}, {"atoms": "Si6–O9", "group": "OH", "length_ang": 1.723, "bond_order": 0.58, "charge": -0.87, "hydrogen_bonds_accepted": 1, "angle_from_the_leaving_atom": 92}, {"atoms": "Si6–O13", "group": "O(C)", "length_ang": 2.125, "bond_order": 0.3, "charge": -0.66, "hydrogen_bonds_accepted": 0, "angle_from_the_leaving_atom": 83}]}, {"point": "intermediate 1", "what": "an adduct", "molecules": "Si₂C₂H₉O₉⁻ + H₃O⁺ + 2 H₂O", "free_energy_at_25_C_kJ_per_mol": {"ωB97M-V": 59.2, "PBE0-D3(BJ)": 53.0, "r²SCAN-D4": 46.2, "LC-ωPBE-D3(BJ)": 58.6, "ωB97M-V in C-PCM": 66.9}, "energy_without_thermal_terms_by_ωB97M-V_kJ_per_mol": -22.8, "centre": "Si6", "centre's_charge": 1.87, "centre's_neighbours": [{"atoms": "Si6–O5", "group": "O(Si), which leaves", "length_ang": 1.661, "bond_order": 0.65, "charge": -1.02, "hydrogen_bonds_accepted": 0}, {"atoms": "Si6–O7", "group": "OH", "length_ang": 1.667, "bond_order": 0.71, "charge": -0.91, "hydrogen_bonds_accepted": 1, "angle_from_the_leaving_atom": 118}, {"atoms": "Si6–O8", "group": "OH", "length_ang": 1.66, "bond_order": 0.73, "charge": -0.91, "hydrogen_bonds_accepted": 0, "angle_from_the_leaving_atom": 120}, {"atoms": "Si6–O9", "group": "OH", "length_ang": 1.756, "bond_order": 0.54, "charge": -0.85, "hydrogen_bonds_accepted": 1, "angle_from_the_leaving_atom": 90}, {"atoms": "Si6–O13", "group": "O(C)", "length_ang": 1.952, "bond_order": 0.39, "charge": -0.65, "hydrogen_bonds_accepted": 0, "angle_from_the_leaving_atom": 87}], "imaginary_modes_counted_as_real_per_cm": ["42i"]}, {"point": "saddle 2", "what": "Between the two ends of its descents, H30 moves from O14 to O5.", "unstable_mode_per_cm": "522i", "that_mode_mostly_changes": ["O5–H30", "O14–H30"], "free_energy_at_25_C_kJ_per_mol": {"ωB97M-V": 69.6, "PBE0-D3(BJ)": 66.9, "r²SCAN-D4": 57.6, "LC-ωPBE-D3(BJ)": 70.6, "ωB97M-V in C-PCM": 71.6}, "energy_without_thermal_terms_by_ωB97M-V_kJ_per_mol": -3.3, "centre": "Si6", "centre's_charge": 1.87, "centre's_neighbours": [{"atoms": "Si6–O5", "group": "O(Si), which leaves", "length_ang": 1.811, "bond_order": 0.45, "charge": -0.93, "hydrogen_bonds_accepted": 1}, {"atoms": "Si6–O7", "group": "OH", "length_ang": 1.663, "bond_order": 0.71, "charge": -0.9, "hydrogen_bonds_accepted": 1, "angle_from_the_leaving_atom": 90}, {"atoms": "Si6–O8", "group": "OH", "length_ang": 1.667, "bond_order": 0.7, "charge": -0.9, "hydrogen_bonds_accepted": 0, "angle_from_the_leaving_atom": 89}, {"atoms": "Si6–O9", "group": "OH", "length_ang": 1.664, "bond_order": 0.71, "charge": -0.92, "hydrogen_bonds_accepted": 0, "angle_from_the_leaving_atom": 89}, {"atoms": "Si6–O10", "group": "O(C)", "length_ang": 1.866, "bond_order": 0.46, "charge": -0.66, "hydrogen_bonds_accepted": 0, "angle_from_the_leaving_atom": 176}], "other_changing_bonds": [{"atoms": "O5–H30", "length_ang": 1.243, "bond_order": 0.38}, {"atoms": "O14–H30", "length_ang": 1.18, "bond_order": 0.45}]}, {"point": "intermediate 2", "what": "an adduct", "molecules": "Si₂C₂H₁₀O₉ + 3 H₂O", "free_energy_at_25_C_kJ_per_mol": {"ωB97M-V": 67.0, "PBE0-D3(BJ)": 67.6, "r²SCAN-D4": 60.5, "LC-ωPBE-D3(BJ)": 70.3, "ωB97M-V in C-PCM": 64.3}, "energy_without_thermal_terms_by_ωB97M-V_kJ_per_mol": -11.0, "centre": "Si6", "centre's_charge": 1.88, "centre's_neighbours": [{"atoms": "Si6–O5", "group": "OH(Si), which leaves", "length_ang": 1.879, "bond_order": 0.39, "charge": -0.85, "hydrogen_bonds_accepted": 0}, {"atoms": "Si6–O7", "group": "OH", "length_ang": 1.659, "bond_order": 0.72, "charge": -0.9, "hydrogen_bonds_accepted": 1, "angle_from_the_leaving_atom": 88}, {"atoms": "Si6–O8", "group": "OH", "length_ang": 1.66, "bond_order": 0.71, "charge": -0.9, "hydrogen_bonds_accepted": 0, "angle_from_the_leaving_atom": 86}, {"atoms": "Si6–O9", "group": "OH", "length_ang": 1.657, "bond_order": 0.72, "charge": -0.92, "hydrogen_bonds_accepted": 0, "angle_from_the_leaving_atom": 87}, {"atoms": "Si6–O10", "group": "O(C)", "length_ang": 1.821, "bond_order": 0.49, "charge": -0.66, "hydrogen_bonds_accepted": 0, "angle_from_the_leaving_atom": 176}]}, {"point": "saddle 3", "what": "Between the two ends of its descents, Si6–O5 breaks.", "unstable_mode_per_cm": "127i", "that_mode_mostly_changes": ["O5–Si6"], "free_energy_at_25_C_kJ_per_mol": {"ωB97M-V": 72.8, "PBE0-D3(BJ)": 72.6, "r²SCAN-D4": 68.5, "LC-ωPBE-D3(BJ)": 77.2, "ωB97M-V in C-PCM": 69.9}, "energy_without_thermal_terms_by_ωB97M-V_kJ_per_mol": 1.9, "centre": "Si6", "centre's_charge": 1.91, "centre's_neighbours": [{"atoms": "Si6–O5", "group": "OH(Si), which leaves", "length_ang": 2.264, "bond_order": 0.21, "charge": -0.88, "hydrogen_bonds_accepted": 0}, {"atoms": "Si6–O7", "group": "OH", "length_ang": 1.644, "bond_order": 0.73, "charge": -0.89, "hydrogen_bonds_accepted": 1, "angle_from_the_leaving_atom": 81}, {"atoms": "Si6–O8", "group": "OH", "length_ang": 1.647, "bond_order": 0.72, "charge": -0.88, "hydrogen_bonds_accepted": 1, "angle_from_the_leaving_atom": 82}, {"atoms": "Si6–O9", "group": "OH", "length_ang": 1.635, "bond_order": 0.77, "charge": -0.9, "hydrogen_bonds_accepted": 0, "angle_from_the_leaving_atom": 83}, {"atoms": "Si6–O10", "group": "O(C)", "length_ang": 1.733, "bond_order": 0.57, "charge": -0.67, "hydrogen_bonds_accepted": 0, "angle_from_the_leaving_atom": 178}]}, {"point": "the products' complex", "molecules": "SiC₂H₆O₅ + SiH₄O₄ + 3 H₂O", "free_energy_at_25_C_kJ_per_mol": {"ωB97M-V": 41.3, "PBE0-D3(BJ)": 38.5, "r²SCAN-D4": 35.4, "LC-ωPBE-D3(BJ)": 45.6, "ωB97M-V in C-PCM": 45.2}, "energy_without_thermal_terms_by_ωB97M-V_kJ_per_mol": -30.3, "centre": "Si6", "centre's_charge": 1.94, "centre's_neighbours": [{"atoms": "Si6–O5", "group": "OH(Si), which leaves", "length_ang": 3.629, "bond_order": 0, "charge": -0.9, "hydrogen_bonds_accepted": 1}, {"atoms": "Si6–O7", "group": "OH", "length_ang": 1.616, "bond_order": 0.8, "charge": -0.93, "hydrogen_bonds_accepted": 0}, {"atoms": "Si6–O8", "group": "OH", "length_ang": 1.622, "bond_order": 0.78, "charge": -0.9, "hydrogen_bonds_accepted": 0}, {"atoms": "Si6–O9", "group": "OH", "length_ang": 1.623, "bond_order": 0.77, "charge": -0.91, "hydrogen_bonds_accepted": 1}, {"atoms": "Si6–O10", "group": "O(C)", "length_ang": 1.698, "bond_order": 0.59, "charge": -0.69, "hydrogen_bonds_accepted": 1}]}], "barrier": {"at_25_C_kJ_per_mol": {"ωB97M-V": 72.8, "PBE0-D3(BJ)": 73.2, "r²SCAN-D4": 68.8, "LC-ωPBE-D3(BJ)": 77.2, "ωB97M-V in C-PCM": 71.6}, "range_over_the_methods_kJ_per_mol": 8.4, "that_range_as_percent_of_ωB97M-V's_barrier": 12, "by_ωB97M-V_it_runs": "from the separate reactants to saddle 3", "its_parts_by_ωB97M-V_kJ_per_mol": {"energy_in_a_vacuum": -23.6, "the_continuum": 25.6, "zero_point_energy": 11.2, "thermal_enthalpy": -4.1, "minus_T_times_entropy": 63.7}, "the_same_rise_by_the_structures'_B3LYP-D4_kJ_per_mol": 70.6}, "rates": [{"celsius": 25, "barrier_by_ωB97M-V_kJ_per_mol": 72.8, "log10_of_the_rate_per_second_with_1_mol_per_L_of_etchant": {"ωB97M-V": 0.0, "PBE0-D3(BJ)": 0.0, "r²SCAN-D4": 0.7, "LC-ωPBE-D3(BJ)": -0.7, "ωB97M-V in C-PCM": 0.2}, "log10_of_the_dilute_rate_constant_from_the_separate_reactants_by_ωB97M-V_L_per_mol_s": 0.0}, {"celsius": 80, "barrier_by_ωB97M-V_kJ_per_mol": 84.7, "log10_of_the_rate_per_second_with_1_mol_per_L_of_etchant": {"ωB97M-V": 0.3, "PBE0-D3(BJ)": 0.4, "r²SCAN-D4": 1.0, "LC-ωPBE-D3(BJ)": -0.3, "ωB97M-V in C-PCM": 0.4}}], "net_reaction": {"about": "That bond's reaction with the neutral reagent, between separate molecules in the continuum with no explicit water, each at 1 mol/L but for water, which is pure. Against eight measured equilibria, ωB97M-V's net reactions are 28 kJ/mol (109%) too favourable for the four in which HF replaces a borate's OH, and 6 (47%) off on average for the rest.", "smiles": "CC(=O)O + O[Si](O)(O)O[Si](O)(O)O >> CC(=O)O[Si](O)(O)O + O[Si](O)(O)O", "free_energy_at_25_C_kJ_per_mol": {"ωB97M-V": 23.3, "PBE0-D3(BJ)": 25.1, "r²SCAN-D4": 23.9, "LC-ωPBE-D3(BJ)": 25.9, "CCSD(T)": 24.3, "ωB97M-V in C-PCM": 24.3}, "energy_without_thermal_terms_by_ωB97M-V_kJ_per_mol": 28.5}, "starts_in_the_search": 9454, "series": ["Si–OSi(OH)₃, with OH or F on the centre, in which what changes is the number of F groups on the centre", "Si(OH)–OSi(OH)₃, with OH or OSi(OH)₃ on the centre, in which what changes is the number of OSi(OH)₃ groups on the centre", "Si(OH)₃ bound to another Si through O, in which what changes is the group that leaves", "Si(OH)₃ bound to a glass's dopant through O, in which what changes is the group that leaves", "Si–OSi(OH)₃, with OH or CH₃ on the centre, in which what changes is the number of CH₃ groups on the centre", "M(OH)₃–OM(OH)₃, in which what changes is the element M", "M(OH)₃–OSi(OH)₃, in which what changes is the element M", "Si(OH)₃–OSi(OH)₃ with each etchant"], "structures_ang": {"the separate cluster": ["O -1.557 0.473 2.389", "Si -0.546 -0.387 1.442", "O -1.241 -1.705 0.764", "O 0.661 -0.760 2.476", "O -0.027 0.503 0.187", "Si 0.542 0.548 -1.333", "O -0.601 0.223 -2.450", "O 1.672 -0.627 -1.416", "O 1.112 2.045 -1.658", "H -2.380 0.815 2.008", "H -1.608 -2.391 1.341", "H 1.400 -1.299 2.157", "H -1.300 0.872 -2.620", "H 2.145 -0.771 -2.250", "H 1.728 2.463 -1.038"], "the reactants' complex": ["O 0.908 -2.452 -0.315", "Si -0.651 -2.311 -0.740", "O -1.678 -3.085 0.296", "O -0.716 -2.958 -2.236", "O -1.168 -0.777 -0.710", "Si -1.203 0.750 -0.133", "O -2.288 0.827 1.075", "O 0.320 1.172 0.328", "O -1.653 1.820 -1.265", "O 2.033 2.514 -1.176", "C 1.562 3.046 -2.288", "C 2.601 3.749 -3.109", "O 0.379 2.964 -2.620", "O -2.470 -1.521 2.423", "O 1.543 -0.767 1.692", "O -0.072 -1.303 3.759", "H 1.229 -1.897 0.444", "H -1.548 -4.032 0.462", "H -1.580 -3.098 -2.652", "H -2.434 0.005 1.610", "H 1.331 2.026 -0.644", "H -0.924 2.247 -1.785", "H 0.842 0.518 0.871", "H 2.144 4.227 -3.983", "H 3.357 3.017 -3.435", "H 3.117 4.499 -2.489", "H -3.296 -1.780 2.861", "H -2.307 -2.192 1.719", "H 2.460 -0.655 1.986", "H 1.004 -0.983 2.505", "H 0.120 -2.146 4.198", "H -0.964 -1.423 3.351"], "saddle 1": ["O -0.013 -1.795 0.792", "Si -1.342 -0.949 0.319", "O -2.447 -0.839 1.530", "O -2.102 -1.649 -0.946", "O -0.847 0.562 0.070", "Si 0.266 1.447 -0.772", "O 1.865 1.107 -0.534", "O -0.232 2.316 -2.085", "O 0.178 2.750 0.352", "O 2.345 -0.793 -2.242", "C 1.141 -0.945 -2.560", "C 0.729 -2.065 -3.485", "O 0.196 -0.197 -2.118", "O 0.391 1.891 2.749", "O -1.928 1.065 3.463", "O 1.889 -0.080 2.009", "H -0.065 -2.756 0.911", "H -2.953 -1.617 1.806", "H -1.631 -1.572 -1.793", "H 2.226 0.404 -1.147", "H -0.275 1.804 -2.906", "H 0.763 3.500 0.170", "H 2.111 0.328 1.141", "H 1.602 -2.573 -3.913", "H 0.132 -2.793 -2.910", "H 0.085 -1.674 -4.286", "H 0.274 2.317 1.814", "H -0.531 1.554 3.056", "H -1.926 0.659 4.344", "H -2.179 0.344 2.838", "H 0.983 1.070 2.579", "H 1.295 -0.819 1.755"], "intermediate 1": ["O -0.030 -1.921 0.835", "Si -1.347 -1.080 0.363", "O -2.454 -0.904 1.572", "O -2.110 -1.933 -0.805", "O -0.960 0.438 -0.030", "Si 0.181 1.295 -0.879", "O 1.783 1.004 -0.524", "O -0.274 2.273 -2.142", "O 0.060 2.610 0.278", "O 2.293 -0.868 -2.274", "C 1.096 -0.953 -2.616", "C 0.637 -2.016 -3.581", "O 0.168 -0.178 -2.159", "O 0.282 1.915 2.660", "O -2.042 1.113 3.390", "O 1.776 -0.148 1.951", "H 0.666 -1.419 1.323", "H -2.866 -1.696 1.949", "H -1.617 -2.128 -1.616", "H 2.193 0.321 -1.121", "H -0.296 1.830 -3.002", "H 0.620 3.376 0.084", "H 2.002 0.264 1.078", "H 0.132 -2.809 -3.004", "H -0.096 -1.603 -4.289", "H 1.486 -2.456 -4.117", "H 0.171 2.260 1.658", "H -0.638 1.590 2.984", "H -2.055 0.747 4.288", "H -2.252 0.356 2.791", "H 0.877 1.108 2.582", "H 2.616 -0.386 2.374"], "saddle 2": ["O 2.033 -1.137 -2.828", "Si 1.707 -1.471 -1.267", "O 3.126 -1.978 -0.635", "O 0.539 -2.607 -1.171", "O 1.247 -0.128 -0.408", "Si -0.246 0.883 -0.572", "O -0.950 0.068 0.695", "O -0.397 0.329 -2.137", "O 0.671 2.230 -0.238", "O -1.734 1.976 -0.849", "C -2.897 2.066 -0.274", "C -3.812 3.106 -0.862", "O -3.241 1.356 0.686", "O 2.576 0.320 1.565", "O -0.191 -2.398 1.462", "O 2.450 -2.225 2.118", "H 1.338 -0.620 -3.269", "H 3.105 -2.234 0.311", "H 0.162 -2.730 -0.267", "H -1.864 0.392 0.899", "H 1.477 -2.401 2.060", "H 0.166 3.054 -0.196", "H -1.180 0.641 -2.613", "H -3.325 4.092 -0.805", "H -4.772 3.132 -0.334", "H -3.975 2.884 -1.928", "H 2.116 0.920 2.177", "H 2.600 -0.591 1.995", "H -0.541 -1.483 1.292", "H 1.923 0.155 0.596", "H 2.784 -2.716 2.883", "H -0.897 -2.884 1.914"], "intermediate 2": ["O 2.060 -1.126 -2.805", "Si 1.724 -1.476 -1.256", "O 3.123 -1.973 -0.593", "O 0.527 -2.570 -1.151", "O 1.264 -0.099 -0.400", "Si -0.290 0.944 -0.575", "O -0.925 0.132 0.725", "O -0.392 0.309 -2.105", "O 0.671 2.264 -0.290", "O -1.754 1.988 -0.861", "C -2.919 2.077 -0.276", "C -3.847 3.090 -0.885", "O -3.239 1.386 0.702", "O 2.636 0.365 1.671", "O -0.201 -2.371 1.463", "O 2.479 -2.321 2.073", "H 1.360 -0.635 -3.269", "H 3.074 -2.233 0.358", "H 0.148 -2.688 -0.245", "H -1.841 0.439 0.944", "H 1.501 -2.457 2.032", "H 0.195 3.106 -0.250", "H -1.177 0.562 -2.612", "H -3.373 4.083 -0.847", "H -4.807 3.111 -0.357", "H -4.005 2.843 -1.947", "H 2.140 0.903 2.308", "H 2.670 -0.545 2.055", "H -0.537 -1.450 1.317", "H 1.832 0.141 0.442", "H 2.820 -2.939 2.737", "H -0.916 -2.859 1.899"], "saddle 3": ["O 1.420 -2.904 -0.555", "Si 1.993 -1.556 -1.261", "O 1.544 -1.365 -2.819", "O 3.619 -1.709 -1.196", "O 1.443 -0.222 -0.452", "Si -0.418 1.042 -0.704", "O -0.779 0.349 0.742", "O -0.604 0.099 -2.041", "O 0.675 2.257 -0.766", "O -1.802 2.059 -0.934", "C -2.851 2.312 -0.170", "C -3.837 3.257 -0.786", "O -2.994 1.810 0.945", "O 2.339 0.099 1.955", "O -0.516 -2.325 1.224", "O 1.292 -2.030 3.277", "H 0.663 -2.788 0.076", "H 0.706 -0.858 -2.888", "H 4.159 -1.086 -1.706", "H -1.613 0.732 1.113", "H 0.602 -2.258 2.609", "H 1.605 1.988 -0.767", "H -1.384 0.281 -2.588", "H -3.330 4.208 -1.012", "H -4.685 3.429 -0.114", "H -4.188 2.838 -1.743", "H 3.308 0.063 1.981", "H 2.030 -0.681 2.487", "H -0.708 -1.371 1.051", "H 1.798 -0.091 0.492", "H 1.883 -2.798 3.301", "H -1.372 -2.779 1.246"], "the products' complex": ["O 3.558 -1.545 -0.996", "Si 2.049 -0.952 -0.791", "O 1.164 -2.195 -0.229", "O 1.555 -0.384 -2.244", "O 1.979 0.322 0.245", "Si -1.486 1.297 -0.216", "O -2.054 0.420 1.017", "O -2.518 2.486 -0.607", "O -0.063 2.028 0.056", "O -1.189 0.264 -1.530", "C -2.144 -0.476 -2.135", "C -1.610 -1.427 -3.157", "O -3.318 -0.344 -1.839", "O 1.507 0.130 2.860", "O 0.332 2.574 2.845", "O -0.411 -1.505 1.875", "H 4.216 -1.000 -1.453", "H 0.541 -2.026 0.522", "H 0.654 -0.012 -2.258", "H -1.498 -0.328 1.371", "H 0.259 -1.008 2.409", "H 0.755 1.460 0.079", "H -3.455 2.275 -0.737", "H -1.021 -0.874 -3.904", "H -2.431 -1.966 -3.643", "H -0.929 -2.136 -2.663", "H 1.948 0.176 1.230", "H 2.163 -0.017 3.558", "H 0.176 2.577 1.878", "H 1.136 1.041 2.996", "H -0.769 -2.195 2.453", "H 0.904 3.339 3.011"]}, "run_times": ["search by a learned potential (OrbMol-v2) plus a model of solvation (32 atoms): 946 s on 32 vCPUs (AMD EPYC).", "convergence of saddles, with the descents to their ends, by B3LYP-D4 in C-PCM water, in PySCF, 4 runs (32 atoms): 998 to 1,523 s each on 16 vCPUs (AMD EPYC, Intel Xeon).", "relaxation of the lowest candidates by B3LYP-D4 in C-PCM water, in PySCF, 4 runs (32 atoms): 618 to 1,034 s each on 16 vCPUs (AMD EPYC, Intel Xeon).", "vibrations by B3LYP-D4 in C-PCM water, in PySCF, 7 runs (32 atoms): 823 to 1,734 s each on 32 vCPUs (AMD EPYC).", "def2-TZVPD single points in PySCF, in four functionals in SMD water, and in ωB97M-V also in C-PCM and a vacuum, 9 runs (32 atoms): 887 to 1,218 s each on 8 vCPUs (AMD EPYC).", "search by a learned potential (OrbMol-v2) plus a model of solvation, 3 runs (14 to 17 atoms): 91 to 685 s each on 16 vCPUs (AMD EPYC).", "relaxation of the lowest candidates by B3LYP-D4 in C-PCM water, in PySCF (15 atoms): 308 s on 8 vCPUs (Intel Xeon).", "vibrations by B3LYP-D4 in C-PCM water, in PySCF, 3 runs (14 to 17 atoms): 131 to 172 s each on 16 vCPUs (AMD EPYC).", "relaxation of the lowest candidates by B3LYP-D4 in C-PCM water, in PySCF, 4 runs (8 to 17 atoms): 30 to 272 s each on 4 vCPUs (AMD EPYC).", "search by a learned potential (OrbMol-v2) plus a model of solvation, 2 runs (8 to 9 atoms): 22 to 208 s each on 4 vCPUs (AMD EPYC).", "vibrations by B3LYP-D4 in C-PCM water, in PySCF, 2 runs (8 to 9 atoms): 50 to 62 s each on 4 vCPUs (AMD EPYC).", "def2-TZVPD single points in PySCF, in four functionals in SMD water, and in ωB97M-V also in C-PCM and a vacuum, 5 runs (8 to 17 atoms): 44 to 320 s each on 4 vCPUs (AMD EPYC, Intel Xeon)."]}